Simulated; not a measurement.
{"series": "adsorption of a growth species, as the crystal changes (reaction: GaCl(g) → GaCl*; face: (111)A-2×2; cover: none)", "what_changes": "the crystal", "about": "These values are gathered from the members' own records, and the series may have further members that aren't given here. A pair of members is compared in the methods that have both. The methods disagree on it if two put it in opposite orders, each by more than any stated margin, and it's otherwise too close to tell if one is within that margin. Signs are counted likewise. A percentage is null where the mean size is within the margin. Agreement between methods doesn't show that they're right.", "quantities": [{"quantity": "the adsorption energy, in eV", "methods_and_checks": ["Plane-wave PAW DFT on slabs in the DFT code, with no zero-point terms. A learned potential proposed the structures, r²SCAN+rVV10 converged them, and any other method is a single point on those. This sort of step hasn't been checked against measurements. Where 17 of our saddles' energies from the gas were set against experiments, mostly for small molecules on silicon and metals, r²SCAN+rVV10 was off by 0.38 eV on average (70% of their mean size), and too low in 16. On the same structures the error was 0.30 eV (55%) in rev-vdW-DF2, 0.28 eV (51%) in RPBE. RPBE has no dispersion term, so can put a state that dispersion binds, as it does a large adsorbed molecule, far too high. The methods' agreement is therefore also counted without it."], "members": [{"member": "GaAs", "r²SCAN+rVV10": -0.76, "HSE06-D3(BJ)": -0.85, "rev-vdW-DF2": -0.37, "RPBE": 0.14}, {"member": "InP", "r²SCAN+rVV10": -1.5, "HSE06-D3(BJ)": -1.58, "rev-vdW-DF2": -1.13, "RPBE": -0.7}], "agreement": {"margin": 0.03, "all methods but RPBE": {"on_each_member's_sign": {"agree": 2, "disagree": 0}, "on_each_pair's_order": {"agree": 1, "disagree": 0}}, "all methods": {"on_each_member's_sign": {"agree": 1, "disagree": 1}, "on_each_pair's_order": {"agree": 1, "disagree": 0}}, "HSE06-D3(BJ) against r²SCAN+rVV10": {"on_each_member's_sign": {"agree": 2, "disagree": 0}, "on_each_pair's_order": {"agree": 1, "disagree": 0}, "mean_difference": -0.085, "mean_absolute_difference_as_percent_of_the_mean_size": 7.5, "mean_absolute_difference_in_changes_between_members_as_percent_of_their_mean_size": 1.4}, "rev-vdW-DF2 against r²SCAN+rVV10": {"on_each_member's_sign": {"agree": 2, "disagree": 0}, "on_each_pair's_order": {"agree": 1, "disagree": 0}, "mean_difference": 0.38, "mean_absolute_difference_as_percent_of_the_mean_size": 33.6, "mean_absolute_difference_in_changes_between_members_as_percent_of_their_mean_size": 2.7}, "RPBE against r²SCAN+rVV10": {"on_each_member's_sign": {"agree": 1, "disagree": 1}, "on_each_pair's_order": {"agree": 1, "disagree": 0}, "mean_difference": 0.85, "mean_absolute_difference_as_percent_of_the_mean_size": 75.2, "mean_absolute_difference_in_changes_between_members_as_percent_of_their_mean_size": 13.5}}}]}